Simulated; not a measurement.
{"formula": "Rh2CuSn", "space_group": "Fm-3m", "property": "relaxed structure and ground state", "method": {"name": "vdW-DF2", "program": "VASP 6.6.1", "in_general": "The crystal is relaxed with density functional theory in VASP, a plane-wave PAW code, using vdW-DF2, a nonlocal van der Waals functional, with spin. DFT starts from a learned potential's guess (PET-MAD or PET-OMat) where that lies near the starting structure, and from the starting structure too where the guess goes far. A few collinear magnetic orders are tried wherever a moment survives, and the relaxation keeps the starting symmetry unless such an order lowers it. All this is at 0 K, for perfectly ordered crystals, without zero-point energy, spin–orbit coupling or a Hubbard U. VASP gives the energies, forces and stresses, and our own optimiser moves the atoms and the cell, with the stress corrected for the finite cutoff."}, "structure": {"cell": {"a": 6.405}, "sites": [["Rh", "8c", 0.25, 0.25, 0.25], ["Cu", "4a", 0, 0, 0], ["Sn", "4b", 0.5, 0.5, 0.5]], "relaxed_in": "vdW-DF2", "starting_structure": "a measured one from the Crystallography Open Database", "before_relaxation": {"space_group": "Fm-3m", "cell": {"a": 6.146}, "sites": [["Rh", "8c", 0.25, 0.25, 0.25], ["Cu", "4a", 0, 0, 0], ["Sn", "4b", 0.5, 0.5, 0.5]]}}, "values": {"volume_Å3_per_atom": 16.43, "density_g_per_cm3": 9.81, "formation_energy_eV_per_atom": -0.203, "band_gap_eV": 0.0, "magnetic_order": "none"}, "measured": ["Measured at an unlisted temperature: a = 6.146 Å (Suits, Solid State Communications 18, 423, 1976; COD 1525353). The relaxed volume is 13.2% larger."], "notes_on_the_results": {"notes": ["Relaxed Rh₂CuSn: space group Fm-3m, 4 atoms in the primitive cell, 16.43 Å³ per atom, 9.81 g/cm³", "Neighbours: Rh has 4 Cu at 2.77 Å, 4 Sn at 2.77 Å and 6 Rh at 3.20 Å. Cu has 8 Rh at 2.77 Å and 6 Sn at 3.20 Å. Sn has 8 Rh at 2.77 Å and 6 Cu at 3.20 Å.", "Formation energy: −0.203 eV per atom, from fcc Rh (space group Fm-3m), fcc Cu (space group Fm-3m) and grey Sn (space group Fd-3m).", "Magnetism: no moments. No lower state came from starting with parallel spins.", "Band gap (vdW-DF2): none, so it is a metal. The density of states at the Fermi level, averaged over about 0.1 eV, is 0.46 per eV per atom."]}, "run_times": {"this_calculation": ["VASP, vdW-DF2 single point, 3 runs (4 atoms, light settings): from 16 s (7×7×7 k-mesh) to 32 s (7×7×7 k-mesh, spin-polarised) on 16 vCPUs, summing to 71 s.", "The learned potential PET-OMat, finite-difference Hessian to precondition DFT's relaxation, 2 runs (4 atoms): 7 to 9 s each on 4 vCPUs (Intel Xeon).", "VASP, vdW-DF2 relaxation, 2 runs (4 atoms, 3 steps): 65 s (7×7×7 k-mesh) and 2.1 min (12×12×12 k-mesh) on 16 vCPUs (Intel Xeon).", "VASP, vdW-DF2 single point with band energies (4 atoms, 9×9×9 k-mesh, bands at 72 k-points): 50 s on 16 vCPUs (AMD EPYC).", "Together these used 84 vCPU-minutes."]}}